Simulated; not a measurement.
{"formula": "AgRuO3", "space_group": "R-3c", "property": "dielectric response", "method": {"name": "r²SCAN finite displacements for the vibrations and the Born charges, by forces and Berry phases, and HSE06 perturbation theory for the electronic permittivity, at 0 K, in its magnetic order", "program": "dft", "known_error": "In our tests of this method on magnetic insulators in which HSE06 gave a value, most of them with a U, the electronic permittivity was typically 5% from the measured one (12 crystals, whose mean errors reached 10%), and the static one typically 7% (15, many measured at room temperature, whose mean errors reached 21%), but no tested crystal had a moment on a 4d or 5d metal."}, "notes": ["Perturbation theory here doesn't take r²SCAN with spin, so the electronic permittivity is HSE06's, on the same structure.", "The indices and the reflectance, at normal incidence, hold well below the gap and above the vibrations, and the polarisability is by Clausius and Mossotti's relation. A single permittivity is a mean over directions, and the single index and the reflectance follow from the mean electronic permittivity. The principal indices are listed lowest first, and the birefringence is their spread.", "Tensors have x along a and y in the plane of a and b, and a Born tensor is that of the atom at its site's listed position, with a row for each direction of the field.", "The listed frequencies are harmonic, at Γ and transverse, with each degenerate set given once. Stability away from Γ wasn't calculated.", "The remaining notes are on the crystal's structure and ground state.", "r²SCAN can choose the wrong magnetic order, or give one to a crystal that really has none."], "caution": "Some of these results are doubtful; see the notes after them.", "structure": {"cell": {"a": 5.23, "c": 32.234}, "sites": [["Ag", "12c", 0, 0, 0.0694], ["Ru", "12c", 0, 0, 0.1687], ["O", "36f", 0.006, 0.3833, 0.0331]], "relaxed_in": "r²SCAN", "starting_structure": "a calculated one from the Open Quantum Materials Database"}, "values": {"static_permittivity": null, "electronic_permittivity": 8.96, "ionic_permittivity": null, "refractive_index": 2.99, "principal_refractive_indices": [2.515, 3.205, 3.205], "birefringence": 0.691, "reflectance_below_the_gap": 0.249, "electronic_polarisability_Å3_per_formula_unit": 11.0, "static_permittivity_tensor": null, "electronic_permittivity_tensor": [[10.3, 0, 0], [0, 10.3, 0], [0, 0, 6.32]], "born_charges_e": [{"site": "Ag", "mean": 1.37, "tensor": [[1.25, 0.03, 0], [-0.03, 1.25, 0], [0, 0, 1.61]]}, {"site": "Ru", "mean": 7.03, "tensor": [[8.78, 0.06, 0], [-0.06, 8.78, 0], [0, 0, 3.54]]}, {"site": "O", "mean": -2.8, "tensor": [[-4.25, -1.42, -0.23], [-1.42, -2.43, 0.45], [-0.31, 0.34, -1.72]]}], "infrared_active_frequencies_cm-1": [3, 100, 115, 123, 266, 298, 301, 439, 449, 483, 505, 522, 626], "permittivity_that_each_adds": null, "other_optical_frequencies_cm-1": [71, 84, 90, 92, 110, 112, 170, 171, 204, 211, 269, 316, 319, 331, 335, 457, 465, 511, 514, 535, 562, 580, 590, 596, 629], "highest_polar_longitudinal_frequency_cm-1": 673}, "ground_state": {"method": "r²SCAN", "program": "dft", "energy_above_hull_meV_per_atom": 0, "magnetic_order": "antiferromagnetic"}, "notes_on_the_results": {"notes": ["Those differ slightly, which adds to the error of any difference between the runs, and can by itself fail a check.", "The static permittivity is too unsure to count as a result. A polar vibration, at 3 cm⁻¹, is too near zero to tell whether the crystal would distort, since for such a vibration a real frequency under 20 cm⁻¹ can't be told from an imaginary one. As calculated, the static permittivity would be 27.6 in the plane of a and b and 11.9 along c, with a mean of 22.4. The polar vibrations' mean frequency, weighted by what each adds and taken over inverse squares, is only roughly 13 cm⁻¹.", "The lowest optical vibration's kinetic energy is 48% Ru, 29% Ag and 23% O, and the highest one's 100% O.", "Where the gap without exact exchange is narrow or closed, as it is here, HSE06's electronic permittivity can be far off.", "Whether it has a gap depends on its magnetic state, since it is a metal in at least one other that was tried.", "The structure's symmetry forbids piezoelectricity.", "For comparison, the crystal was relaxed again and calculated wholly in PBEsol, with a U of 3.5 eV on Ru. Its volume there is 2.4% smaller. Its gap on the k-mesh is then 0.38 eV. That gives a mean electronic permittivity of 20.09 and no firm static one, with the lowest vibration at 17i cm⁻¹. That relaxation, and any run in PBEsol with phonons or Berry phases, count in this record's times, but not in its values.", "The remaining notes are on the crystal's structure and ground state.", "Without a U, the gap in r²SCAN of a compound with moments on an open d shell can be several times too narrow.", "The ground state leaves out spin–orbit coupling, which is strong on Ru, and can change or remove the moments, and with them the order and any gap."]}, "run_times": {"this_property": ["r²SCAN finite-difference Γ-point phonons with their ground state (20 atoms, 196 k-points, spin-polarised): 18 min on 16 vCPUs (Intel Xeon).", "r²SCAN single point with Berry-phase polarisation, 11 runs (20 atoms, 7×7×7 k-mesh, spin-polarised): 34 s to 2.9 min each on 16 vCPUs (Intel Xeon), summing to 22 min.", "HSE06 single point (20 atoms, 49 k-points, spin-polarised): 99 s on 16 vCPUs (Intel Xeon).", "HSE06 DFPT permittivity and Born charges with their ground state (20 atoms, 49 k-points, further k-points of its own for the field's response, spin-polarised): 5.5 min on 32 vCPUs (AMD EPYC).", "r²SCAN finite-difference Γ-point phonons with their ground state (20 atoms, 722 k-points, spin-polarised): 80 min on 16 vCPUs (Intel Xeon).", "PBEsol+U single point, 9 runs (20 atoms, spin-polarised): from 7 s (25 k-points, light settings) to 39 s (200 k-points) on 4 vCPUs (AMD EPYC), summing to 3.0 min.", "PBEsol+U relaxation (20 atoms, 100 k-points, spin-polarised, 5 steps): 11 s on 16 vCPUs (AMD EPYC).", "PBEsol+U search for the lowest filling of the orbitals (20 atoms, 16 k-points, spin-polarised, light settings): 9 s on 4 vCPUs (AMD EPYC).", "PBEsol+U single point with band energies, 2 runs (20 atoms, 196 k-points, spin-polarised): 17 s (bands at 12 k-points) and 29 s (bands at 69 k-points) on 16 vCPUs (AMD EPYC).", "PBEsol+U DFPT Γ-point phonons, permittivity and Born charges with their ground state (20 atoms, 196 k-points, further k-points of its own for the field's response, spin-polarised): 4.1 min on 16 vCPUs (AMD EPYC).", "PBEsol+U DFPT Γ-point phonons with their ground state (20 atoms, 722 k-points, spin-polarised): 9.7 min on 16 vCPUs (AMD EPYC).", "Together these used 40 vCPU-hours."]}}